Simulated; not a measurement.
{"formula": "ZnGa4Bi", "space_group": "C2/m", "property": "optical response and colour of a metal", "method": {"name": "r²SCAN", "program": "dft", "known_error": "In our tests on 21 metals, its reflectance near 633 nm missed the measured one by 4 percentage points in the median, but by 19 to 28 in copper, TiN and AuAl₂, and in an earlier test by 38 in VN."}, "notes": ["The spectrum is that of independent particles, without local fields or spin–orbit coupling. The free electrons' damping isn't calculated, but taken as 0.1 eV. The transitions between bands are smeared by 0.1 eV, and their lifetimes, which would smooth peaks and dips, are left out.", "A reflectance is a flat surface's at normal incidence, and the colour is that of its mirror reflection in daylight. They and ε are means over polarisations. The film is free-standing and has that mean ε, and the sunlight is AM1.5G. The sphere is far smaller than the wavelength, and a value for a range is a mean over photon energy.", "Local fields would change ε most for light polarised perpendicular to its layers.", "The lowest plasmon is taken as the first energy at which ε₁ rises through zero with an ε₂ under 2, or under 5 if that zero is sharp. The strongest peak of energy loss can lie far higher. Over 8 eV ε₁ often grazes zero, so the plasmon can be many eV wide, and another zero could have counted. Its energy hasn't been tested against measurement."], "caution": "The crystal's structure or ground state is in some doubt; see the notes after the results.", "values": {"unscreened_plasma_energy_of_free_electrons_eV": 3.25, "least_unscreened_plasma_energy_over_polarisations_eV": 2.65, "polarisation_of_plasmon_and_onset": "in the direction in which the crystal conducts best", "lowest_plasmon_eV": 13.51, "interband_onset_eV": null, "reflectance_percent": {"450 nm": 72, "550 nm": 70, "633 nm": 69, "650 nm": 68}, "permittivity_at_633_nm": {"ε1": -6.7, "ε2": 46}, "interband_ε2": {"0.5 eV": 69, "0.75 eV": 61, "1 eV": 63, "1.25 eV": 58, "1.5 eV": 51, "2 eV": 45, "3 eV": 20, "5 eV": 4.1}, "plasmonic_quality_−ε1/ε2_at_633_nm": 0.15, "colour_CIELAB": {"L*": 87, "a*": 0, "b*": -2, "C*": 2}, "sunlight_absorbed_by_an_opaque_piece_percent": 31, "daylight_through_a_10_nm_film_percent": 9, "width_of_hyperbolic_range_eV": 0.0, "absorption_of_a_small_sphere_in_water_um2_per_um3": {"400 to 700 nm": 7.2, "700 to 1350 nm": 2.4}, "mean_interband_ε2_from_800_to_2500_nm": 60}, "structure": {"cell": {"a": 16.099, "b": 6.093, "c": 6.377, "beta": 124.01}, "sites": [["Zn", "4i", 0.0672, 0, 0.7904], ["Ga", "4g", 0, 0.2888, 0], ["Ga", "4i", 0.1573, 0, 0.2707], ["Ga", "8j", 0.0838, 0.2952, 0.496], ["Bi", "4i", 0.2503, 0, 0.7886]], "relaxed_in": "r²SCAN", "starting_structure": "a calculated one from the Alexandria database"}, "ground_state": {"method": "r²SCAN", "program": "dft", "energy_above_hull_meV_per_atom": 119, "magnetic_order": "none"}, "notes_on_the_results": {"notes": ["The free electrons' plasma energy is 3.25 eV (3.6 along b, 3.5 at 61° from a and 2.7 at 27° from c). The plasmon is given for light polarised in the direction in which the crystal conducts best. That polarisation's ε₁ first rises through zero at 0.34 eV, but with an ε₂ of 93 that is too damped to count as a plasmon. The lowest zero that is sharp, or has little loss, is the plasmon at 13.51 eV.", "Up to 8 eV, the mean ε₂ of the transitions between bands has a local peak of 67 at 0.6 eV. For light polarised in the direction in which the crystal conducts best, the ε₂ of the transitions between bands is already over 1 at 0.3 eV, the lowest energy that is looked at, so no onset is given. A clear window, in which it stays under 1 just above the plasmon, is looked for only where the plasmon lies under 5 eV.", "At 633 nm, by axis, ε is −14 + 48i along b, −8.3 + 44i along c and 2.4 + 46i perpendicular to the bc plane. Depending on the polarisation, the reflectance runs from 65 to 72%, a contrast of 6 points by the unrounded values.", "The absorption of a small sphere of it in water has no strong, clear peak between 0.5 and 5 eV, but rises to 60 μm² per μm³ by 5 eV. The sphere's plasmon needs ε₁ near −3.5 and a small ε₂.", "From 1.65 eV to 2.07 eV, ε₁ is negative for one polarisation and positive for another, and that is the widest of several such stretches. But to count as hyperbolic it has to be larger in size than ε₂ in both, and no such range is 0.05 eV wide. Within that stretch it comes nearest at 1.77 eV, where ε is −9.0 + 58i along b and 7.2 + 48i nearly perpendicular to the bc plane.", "The remaining notes are on the crystal's structure and ground state.", "The crystal's relaxation moved far from the starting structure."]}, "run_times": {"this_property": ["r²SCAN single point with independent-particle optics (12 atoms, 245 k-points, 154 bands, k·p interpolation between the k-points): 81 s on 16 vCPUs (Intel Xeon)."]}}